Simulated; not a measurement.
{"formula": "Cs2Po", "space_group": "Fm-3m", "property": "Bader charges", "method": {"name": "r²SCAN+rVV10, with Bader's analysis of the density", "program": "our DFT code", "known_error": "In our tests on over 100 crystals, our DFT code's and VASP's mean charges of an element differed by 0.01 e in the median, and by about 0.3 e at most, in perchlorates, where our DFT code's match a calculation with all the electrons."}, "notes": ["A Bader charge is not an oxidation state: in a salt it's usually smaller, and in an alloy it also counts how the atoms share the space.", "Our own script averages the atoms' charges, and gives any maximum of the density on a bond between two like atoms of a non-metal or metalloid to those atoms.", "The values leave out spin–orbit coupling.", "The remaining notes are on the crystal's structure and ground state.", "Nearly all the compounds of Po from which the hull is built are copies of like elements' compounds, so a missing competing phase is likelier than usual.", "Without spin–orbit coupling, the gap in r²SCAN+rVV10 of a compound of Pb, Bi or Po can be far wider than the real one, as it is in PbTe and Bi₂Te₃.", "With spin–orbit coupling a gap in r²SCAN+rVV10 is usually too narrow, so it needn't be nearer the real one than the gap without."], "caution": "The crystal's structure or ground state is in some doubt; see the notes after the results.", "values": {"mean_charges_e": {"Cs": 0.72, "Po": -1.44}, "mean_basin_volumes_Å3": {"Cs": 44.9, "Po": 72.8}}, "structure": {"cell": {"a": 9.04}, "sites": [["Cs", "8c", 0.25, 0.25, 0.25], ["Po", "4a", 0, 0, 0]], "relaxed_in": "r²SCAN+rVV10", "starting_structure": "a guess, made by putting other elements into another crystal's structure, with its cell estimated from like compounds, by learned potentials and a fit to DFT's volumes"}, "ground_state": {"method": "r²SCAN+rVV10", "program": "our DFT code", "energy_above_hull_meV_per_atom": 25, "magnetic_order": "none"}, "notes_on_the_results": {"notes": ["The basins leave out 12% of the cell, where the density is under 0.001 electrons per bohr³.", "The remaining notes are on the crystal's structure and ground state.", "The crystal lies 25 meV per atom above another structure of this formula, one built by analogy with a form of Rb₂Te, in space group P6_3/mmc."]}, "run_times": {"this_property": ["Our DFT code, r²SCAN+rVV10 single point with Bader charges (3 atoms, 6×6×6 k-mesh): 12 s on 4 vCPUs (Intel Xeon)."]}}